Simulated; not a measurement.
{"formula": "Sn4Sb3Te", "space_group": "Cmmm", "property": "relaxed structure and formation energy", "method": {"name": "r²SCAN+rVV10", "program": "dft"}, "notes": ["A learned potential took the relaxation's first steps, and DFT finished it. No distortion of lower symmetry was looked for, except any that an order of spins or orbitals brings, so the crystal may be unstable against one.", "The values with spin–orbit coupling rest on a further run, with no atom moved. All the others leave it out.", "The hull is built from a list of measured and predicted phases of these elements, in the same method. Most of those were relaxed by a learned potential and then loosely by DFT, which in a few left the potential's cell as it was.", "The states at the Fermi level are averaged over about 0.1 eV.", "A label such as Sn1 counts that element's sites, in the structure's order.", "The formation energy is relative to grey Sn, rhombohedral Sb and trigonal Te.", "Our list of phases has no other structure of this formula, so none was compared."], "structure": {"cell": {"a": 8.734, "b": 12.316, "c": 4.32}, "sites": [["Sn", "4g", 0.258, 0, 0], ["Sn", "4j", 0, 0.2545, 0.5], ["Sb", "2c", 0.5, 0, 0.5], ["Sb", "4e", 0.25, 0.25, 0], ["Te", "2d", 0, 0, 0.5]], "relaxed_in": "r²SCAN+rVV10", "before_relaxation": {"source": "a calculated one from the Alexandria database", "space_group": "Cmmm", "cell": {"a": 8.803, "b": 12.464, "c": 4.395}, "sites": [["Sn", "4g", 0.2584, 0, 0], ["Sn", "4j", 0, 0.2539, 0.5], ["Sb", "2c", 0.5, 0, 0.5], ["Sb", "4e", 0.25, 0.25, 0], ["Te", "2d", 0, 0, 0.5]]}}, "values": {"formation_energy_eV_per_atom": -0.065, "energy_above_hull_meV_per_atom": 17, "cohesive_energy_eV_per_atom": 3.16, "band_gap_eV": 0.0, "states_at_fermi_level_per_eV_per_atom": 0.41, "unenhanced_sommerfeld_coefficient_mJ_per_K2_per_mol_of_atoms": 0.96, "density_g_per_cm3": 6.92, "volume_Å3_per_atom": 29.04, "magnetic_order": "none", "formation_energy_with_spin_orbit_eV_per_atom": -0.06, "band_gap_with_spin_orbit_eV": 0.0, "states_at_fermi_level_with_spin_orbit_per_eV_per_atom": 0.41, "dimensions_of_bonding": 3, "is_polar": false, "nearest_neighbours_Å": {"Sn–Sb": 3.02, "Sn–Te": 3.12}, "neighbours": {"Sn1": "4 Sb (2 at 3.02 and 2 at 3.08 Å) and 2 Te at 3.12 Å", "Sn2": "5 Sb (1 at 3.02 and 4 at 3.07 Å) and 1 Te at 3.13 Å", "Sb1": "6 Sn at 3.02 Å [octahedron]", "Sb2": "6 Sn (4 at 3.07 and 2 at 3.08 Å) [octahedron]", "Te": "6 Sn (4 at 3.12 and 2 at 3.13 Å) [TeSn₆ octahedron]"}, "lowest_mixture_of_other_formulas": [{"formula": "SnSb", "space_group": "C2/m", "share_of_atoms": 0.75, "formation_energy_eV_per_atom": -0.014, "structure_is_by_analogy": true}, {"formula": "SnTe", "space_group": "Fm-3m", "share_of_atoms": 0.25, "formation_energy_eV_per_atom": -0.283, "structure_is_from": "the Materials Project"}], "energy_above_that_mixture_meV_per_atom": 17}, "notes_on_the_results": {"notes": ["The relaxed crystal is itself among the listed phases, one from Alexandria.", "No moments survive from a start with parallel spins."], "on_the_method": {"known_error": "On compounds with a large volume per atom in our tests, it missed measured formation enthalpies by 0.06 eV per atom and volumes by 1.7% on average. Its competing phases and elements may have used any of our builds. Put on one zero, their energies agreed within 0.13 meV per atom in nine of ten, but about one magnetic run in fifty ended in another state."}}, "run_times": {"relaxation_and_ground_state": ["The learned potential PET-MAD, first guess at the structure, which DFT may not use (8 atoms): 16 s on 4 vCPUs (AMD EPYC).", "r²SCAN+rVV10 single point, 3 runs (8 atoms): from 10 s (128 k-points, spin-polarised, light settings) to 34 s (54 k-points, spin-polarised) on 4 vCPUs, summing to 65 s.", "r²SCAN+rVV10 single point (8 atoms, 384 k-points): 15 s on 16 vCPUs (Intel Xeon).", "r²SCAN+rVV10 relaxation, 2 runs (8 atoms): 14 s (150 k-points, 5 steps) and 15 s (384 k-points, 4 steps) on 16 vCPUs (Intel Xeon).", "r²SCAN+rVV10 single point with band energies (8 atoms, 224 k-points, bands at 183 k-points): 22 s on 16 vCPUs (Intel Xeon).", "r²SCAN+rVV10 single point with density of states (8 atoms, 105 k-points, 840-point k-mesh for the density of states): 8 s on 16 vCPUs (AMD EPYC).", "r²SCAN+rVV10+SOC single point with density of states (8 atoms, 105 k-points, 840-point k-mesh for the density of states): 35 s on 16 vCPUs (Intel Xeon).", "Together these used 34 vCPU-minutes."]}}